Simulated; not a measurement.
{"formula": "ZnSn4Sb5", "space_group": "R3m", "property": "plasma frequency and Fermi velocity", "method": {"name": "r²SCAN+rVV10", "program": "The DFT code and BoltzTraP2 26.3.1", "known_error": "In our tests on 28 metals, its plasma frequencies missed the measured ones by 13% in the median and were mostly too high, most of all in the magnets Fe and FeSn, at 1.7 and 2.6 times the measured."}, "notes": ["BoltzTraP2 interpolated the bands from 196 irreducible k-points. The sums over the Fermi surface are at 300 K, without spin–orbit coupling. The plasma frequency is Drude's, unscreened. All electrons are taken to have one mean free path λ, which isn't calculated. Correlations that make electrons heavier are left out."], "values": {"plasma_frequency_eV": 1.93, "rms_fermi_velocity_1e5_m_per_s": 4.37, "resistivity_times_mean_free_path_1e-16_ohm_m2": 63.0, "lowest_plasma_frequency_eV": 1.87, "highest_plasma_frequency_eV": 1.95, "resistivity_times_mean_free_path_along_best_axis_1e-16_ohm_m2": 58.1, "resistivity_times_mean_free_path_along_worst_axis_1e-16_ohm_m2": 75.9}, "structure": {"cell": {"a": 4.397, "c": 62.54}, "sites": [["Zn", "3a", 0, 0, 0], ["Sn", "3a", 0, 0, 0.2004], ["Sn", "3a", 0, 0, 0.3853], ["Sn", "3a", 0, 0, 0.6019], ["Sn", "3a", 0, 0, 0.7919], ["Sb", "3a", 0, 0, 0.1467], ["Sb", "3a", 0, 0, 0.3406], ["Sb", "3a", 0, 0, 0.5562], ["Sb", "3a", 0, 0, 0.7397], ["Sb", "3a", 0, 0, 0.9561]], "relaxed_in": "r²SCAN+rVV10", "starting_structure": "a calculated one from the Alexandria database"}, "ground_state": {"method": "r²SCAN+rVV10", "program": "dft", "energy_above_hull_meV_per_atom": 129, "magnetic_order": "none"}, "notes_on_the_results": {"notes": ["The plasma frequency is 1.95 eV in the ab plane and 1.87 along c, with a root mean square of 1.93. On their own k-mesh, these sums have 0.26 states per eV and atom at the Fermi level.", "The resistivity times λ is 58.1 × 10⁻¹⁶ Ω m² in the ab plane and 75.9 along c, with a harmonic mean of 63.0."]}, "run_times": {"this_property": ["r²SCAN+rVV10 single point with band energies, 5 runs (10 atoms, 169 k-points): from 14 s (bands at 30 k-points) to 1.8 min (bands at 320 k-points) on 16 vCPUs (Intel Xeon), summing to 3.9 min.", "BoltzTraP2, band interpolation and Boltzmann transport, 3 runs (10 atoms): from 2 s (4 bands, 30 irreducible k-points) to 3 s (5 bands, 196 irreducible k-points) on 4 vCPUs (AMD EPYC), summing to 7 s.", "Together these used 63 vCPU-minutes."]}}